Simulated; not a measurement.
{"formula": "Cs2HgBr3Cl", "space_group": "Immm", "property": "effective masses", "method": {"name": "r²SCAN+rVV10 without spin–orbit coupling or phonons, as the bare bands' conductivity masses, averaged over each edge's carriers at 300 K", "program": "The DFT code and BoltzTraP2 26.3.1", "known_error": "In our tests against HSE06 with spin–orbit coupling, r²SCAN's mean masses were 8% off for the electrons of 12 semiconductors and 13% off for the holes of nine, which were mostly too light."}, "notes": ["A carrier's mass is the harmonic mean over directions.", "The distance to the next band is the least at one k-point, among the states within 0.1 eV of the edge.", "Spin–orbit coupling on its heavy atoms can change the masses markedly.", "Values are capped at 50 mₑ. A heavier mass is only rough, and the interpolation's noise can make it far too light.", "Coordinates of k are in the reciprocal axes of the conventional cell.", "The remaining notes are on the crystal's structure and ground state.", "The gap of a halide in r²SCAN+rVV10 is typically 25 to 35% too narrow, by our tests."], "structure": {"cell": {"a": 5.433, "b": 5.531, "c": 17.429}, "sites": [["Cs", "4i", 0, 0, 0.3633], ["Hg", "2a", 0, 0, 0], ["Br", "2d", 0.5, 0, 0.5], ["Br", "4i", 0, 0, 0.158], ["Cl", "2b", 0, 0.5, 0.5]], "relaxed_in": "r²SCAN+rVV10", "starting_structure": "a calculated one from the Alexandria database"}, "values": {"electron_mass_mₑ": 0.56, "electron_masses_by_direction_mₑ": {"along b": 0.46, "along a": 0.52, "along c": 0.8}, "electron_density_of_states_mass_mₑ": 0.56, "effective_density_of_conduction_states_at_300_K_per_cm3": 1e+19, "conduction_bottom_at": "Γ", "distance_to_the_next_conduction_band_eV": 3.27, "hole_mass_mₑ": 0.66, "hole_masses_by_direction_mₑ": {"along b": 0.31, "along a": 0.76, "along c": "over 50"}, "hole_density_of_states_mass_mₑ": 1.6, "effective_density_of_valence_states_at_300_K_per_cm3": 5.3e+19, "valence_top_at": "zone-boundary point k = (0.5, 0.5, 0)", "distance_to_the_next_valence_band_eV": 0.21}, "ground_state": {"method": "r²SCAN+rVV10", "program": "dft", "energy_above_hull_meV_per_atom": 8, "magnetic_order": "none"}, "notes_on_the_results": {"notes": ["Holes, whose edge lies at the zone-boundary point k = (0.5, 0.5, 0): 0.31 mₑ along b, 0.76 along a and 490 along c, with a harmonic mean of 0.66. Their density-of-states mass, with all bands and valleys, is 1.65 mₑ. At the edge's own wavevector, the next band lies 0.31 eV lower. Among the states within 0.1 eV of the edge, that vertical distance falls to about 0.21 eV."]}, "run_times": {"this_property": ["r²SCAN+rVV10 single point with band energies (7 atoms, 36 k-points, bands at 48 k-points): 18 s on 4 vCPUs (Intel Xeon).", "r²SCAN+rVV10 single point with band energies, 5 runs (7 atoms, 36 k-points): from 7 s (bands at 320 k-points) to 17 s (bands at 248 k-points) on 16 vCPUs, summing to 57 s.", "BoltzTraP2, band interpolation and Boltzmann transport (7 atoms, 3 bands, 768 irreducible k-points): 26 s on 4 vCPUs (AMD EPYC).", "Together these used 18 vCPU-minutes."]}}